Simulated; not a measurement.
{"material": "Cd on InGaAs₂(110)", "family": "semiconductors under one contact", "design": {"semiconductor": "InGaAs2", "face": "(110)", "contact": "Cd"}, "name": "Cd on InGaAs₂(110)", "semiconductor": "InGaAs2", "semiconductor_face": "(110)", "contact": "Cd", "contact_structure": "hcp", "contact_space_group": "P6_3/mmc", "spin": "none, so any magnetic order is left out", "terminating_element": null, "segregated_element": null, "method": "Periodic cells of alternating semiconductor and contact, each with two interfaces and its own orientation of the contact, which takes the strain. The learned potential PET-MAD chose each cell's endings and arrangement. Our DFT code then relaxed all but the semiconductor's middle in r²SCAN (PAW, 480 eV). A barrier joins r²SCAN's Fermi level to the bulk's HSE06 band edges through the electrostatic potential in that middle, with spin–orbit coupling in the valence edge. It and the interface energy are means of the cell's two interfaces. The interface energy is against the bulk semiconductor and the strained contact, whose strain energy is the learned potential's, at the chemical potentials given, which are in the middle of any range that is left free, and against the pure element for any added atoms. That with no reservoir has each cell at the potentials that favour it least, of those that the two crystals allow with the difference between the two mixed elements held as given. A relaxation has settled once its forces are under 0.12 eV/Å and the next step promises under 0.03 eV, or once they are under 0.35 eV/Å and two steps have gained under 0.03 eV.", "check_against_measurements": {"summary": "The calculated electron barriers were compared with 84 published values, for cleanly laid metals and a few silicides on 16 semiconductors, and their difference between two semiconductors under one contact was 0.42 eV off (root mean square), or 0.38 eV without two partly finished cases. Diamond, SiC, GaN and ZnO were then set aside, as their barriers had been 0.6 to 1.2 eV off in separate checks of changing the contact, and on the other eleven it was 0.30 eV off, against 0.58 eV for predicting none, with barriers that were 0.16 eV too low on average, and nearly 0.4 eV on ZnS, ZnTe and CdTe. The difference between two contacts on one III–V crystal was worse than predicting none, and so was that between two nitrides or other such compounds on Si or Ge. On Ge, counting a later comparison, six of the seven contacts that were calculated under 0.35 eV measure 0.49 to 0.60. The ordered alloys, InAs, GaSb, AlSb, AlP, BP, BAs, BeTe, CdSe, the polar faces of CdS, compound contacts on any of these but Si and Ge, hole barriers, interface energies and the effect of changing the face are unchecked.", "properties": {"electron barrier": {"bar": "missed, with an error in a change of 0.42 eV, against a bar of 0.40 and 1.50 for predicting no change, once two partly finished cases are counted", "least_change_taken_as_resolved": "0.45 eV"}}, "failed": {"a barrier's change between two contacts on one III–V crystal": "an error in a change of 0.22 eV, against a bar of 0.40 and 0.17 for predicting no change", "a barrier's change between two nitrides or other such compounds on Si or Ge": "an error in a change of 0.36 eV, against a bar of 0.40 and 0.26 for predicting no change"}}, "notes": ["arsenic's chemical potential is against its layers as r²SCAN relaxed them, which lie much further apart than in grey arsenic", "every interface is clean and at 0 K; the search lets the outer 3 to 4 Å of each crystal mix, which for a reactive metal can take up most or all of the contact, as that may be only 11 Å thick", "the search is short and can miss the lowest arrangement, and the barriers have no image lowering or band bending", "the k-mesh is shifted to leave out the zone's centre, so states at a band's very edge aren't sampled; a negative barrier means that the Fermi level lies in the band, and its size is rough", "VASP supplied the band edges' small steps from the k-mesh to the true extrema, and the spin–orbit shift", "the two mixed elements' chemical potentials differ as the energies of formation of InAs and GaAs do, or as nearly as the contact allows", "InGaAs₂ is an ordered crystal, which stands for the alloy with equal parts"], "caution": "Some of these results are doubtful; see the notes after them.", "electron_barrier_eV": 0.11, "hole_barrier_eV": 0.4, "hse06_band_gap_eV": 0.52, "interface_energy_J_per_m2": 0.47, "interface_energy_with_no_reservoir_J_per_m2": 0.49, "values_are": "means over the cells", "cells_without_a_result": 0, "barrier_standard_error_eV": 0.08, "barrier_standard_error_is": "from the 0.14 eV by which such a contact's cells usually scatter", "chemical_potentials_against_the_elements_eV": {"In": -0.36, "Ga": -0.49, "As": -0.36, "Cd": 0.0}, "cells": [{"contact_face": "(10-10)", "contact_strains_percent": [5.1, 2.5], "area_angstrom2": 73.8, "formula": "As39Cd48Ga18In21", "electron_barrier_eV": 0.06, "hole_barrier_eV": 0.46, "interface_energy_J_per_m2": 0.43, "k_mesh": [4, 2, 1], "largest_force_eV_per_angstrom": 0.061, "relaxation_settled": true, "thickest_mixed_layer_angstrom": 0.0, "contact_atoms": 48, "contact_atoms_over_3.6_angstrom_from_the_semiconductors": 32, "structure_from_the_learned_potential": {"lattice_angstrom": [[0.0, 5.92, 0.0], [-12.462, 0.0, 0.0], [-2.108, 2.966, 42.092]], "species": ["Cd", "Cd", "Cd", "Cd", "Cd", "Cd", "Cd", "Cd", "Cd", "Cd", "Cd", "Cd", "In", "In", "As", "In", "As", "As", "As", "As", "As", "Ga", "Ga", "Ga", "As", "As", "As", "In", "In", "In", "Ga", "Ga", "Ga", "As", "As", "As", "As", "In", "As", "In", "As", "In", "Ga", "As", "Ga", "As", "Ga", "As", "As", "In", "As", "In", "As", "In", "Ga", "As", "Ga", "As", "Ga", "As", "As", "In", "As", "In", "As", "In", "Ga", "As", "Ga", "As", "Ga", "As", "As", "As", "As", "In", "In", "In", "Ga", "Ga", "Ga", "As", "As", "As", "As", "As", "As", "In", "In", "In", "Cd", "Cd", "Cd", "Cd", "Cd", "Cd", "Cd", "Cd", "Cd", "Cd", "Cd", "Cd", "Cd", "Cd", "Cd", "Cd", "Cd", "Cd", "Cd", "Cd", "Cd", "Cd", "Cd", "Cd", "Cd", "Cd", "Cd", "Cd", "Cd", "Cd", "Cd", "Cd", "Cd", "Cd", "Cd", "Cd"], "cartesian_positions_angstrom": [[-2.065, 5.24, -17.844], [-11.333, 5.311, -17.83], [-5.252, 5.312, -17.825], [-8.291, 5.428, -17.83], [-2.057, 2.389, -16.415], [-11.423, 2.44, -16.428], [-5.161, 2.45, -16.423], [-8.292, 2.559, -16.397], [-0.518, 5.932, -15.45], [-3.606, 5.947, -15.444], [-9.86, 0.126, -15.354], [-6.724, 6.048, -15.35], [-6.249, 2.868, -13.705], [-10.346, 2.864, -13.71], [-8.299, 4.646, -13.512], [-2.07, 2.84, -13.599], [-4.149, 4.482, -13.358], [-12.449, 4.476, -13.358], [-6.234, 1.371, -11.501], [-10.37, 1.37, -11.503], [-2.07, 1.315, -11.465], [-8.302, 5.921, -11.372], [-12.444, 5.893, -11.352], [-4.16, 5.894, -11.35], [-8.305, 4.555, -9.33], [-12.452, 4.551, -9.301], [-4.156, 4.551, -9.301], [-2.073, 2.958, -9.392], [-10.38, 2.958, -9.385], [-6.23, 2.96, -9.384], [-8.306, 5.927, -7.257], [-12.461, 5.931, -7.247], [-4.151, 5.932, -7.247], [-10.38, 1.372, -7.288], [-2.074, 1.376, -7.289], [-6.231, 1.372, -7.288], [-8.308, 4.557, -5.193], [-10.385, 2.96, -5.193], [-4.154, 4.557, -5.193], [-6.231, 2.96, -5.193], [-12.462, 4.557, -5.193], [-2.077, 2.96, -5.193], [-8.308, 0.0, -3.116], [-10.385, 1.363, -3.116], [-4.154, 0.0, -3.116], [-6.231, 1.363, -3.116], [-12.462, 0.0, -3.116], [-2.077, 1.363, -3.116], [-8.308, 4.557, -1.038], [-10.385, 2.96, -1.038], [-4.154, 4.557, -1.038], [-6.231, 2.96, -1.038], [-12.462, 4.557, -1.038], [-2.077, 2.96, -1.038], [-8.308, 0.0, 1.038], [-10.385, 1.363, 1.038], [-4.154, 0.0, 1.038], [-6.231, 1.363, 1.038], [-12.462, 0.0, 1.038], [-2.077, 1.363, 1.038], [-8.308, 4.557, 3.116], [-10.385, 2.96, 3.116], [-4.154, 4.557, 3.116], [-6.231, 2.96, 3.116], [-12.462, 4.557, 3.116], [-2.077, 2.96, 3.116], [-8.308, 0.0, 5.193], [-10.385, 1.363, 5.193], [-4.154, 0.0, 5.193], [-6.231, 1.363, 5.193], [-12.462, 0.0, 5.193], [-2.077, 1.363, 5.193], [-0.01, 4.534, 7.229], [-8.305, 4.534, 7.23], [-4.158, 4.545, 7.255], [-2.086, 2.942, 7.295], [-6.231, 2.941, 7.296], [-10.389, 2.938, 7.301], [-0.016, 5.884, 9.275], [-8.3, 5.881, 9.278], [-4.156, 5.907, 9.301], [-10.389, 1.305, 9.383], [-6.224, 1.357, 9.418], [-2.09, 1.361, 9.418], [-8.312, 4.466, 11.282], [-0.013, 4.476, 11.282], [-4.159, 4.628, 11.434], [-10.399, 2.832, 11.513], [-6.21, 2.853, 11.62], [-2.108, 2.854, 11.624], [-2.569, 6.02, 13.263], [-5.72, 6.027, 13.27], [-8.832, 5.938, 13.369], [-11.906, 5.962, 13.35], [-4.151, 2.528, 14.327], [-1.032, 2.443, 14.34], [-7.267, 2.439, 14.347], [-10.373, 2.406, 14.332], [-4.146, 5.418, 15.748], [-7.194, 5.311, 15.75], [-1.097, 5.318, 15.739], [-10.385, 5.245, 15.762], [-11.953, 2.648, 16.799], [-2.607, 2.703, 16.84], [-5.7, 2.699, 16.844], [-8.817, 2.648, 16.805], [-11.957, 5.623, 18.214], [-2.603, 5.66, 18.253], [-5.695, 5.657, 18.257], [-8.81, 5.616, 18.215], [-1.037, 2.42, 19.297], [-4.158, 2.44, 19.324], [-7.284, 2.405, 19.3], [-10.393, 2.427, 19.27], [-1.046, 5.385, 20.715], [-4.156, 5.366, 20.738], [-7.268, 5.374, 20.716], [-10.388, 5.432, 20.692], [-2.587, 2.678, 21.798], [-5.742, 2.674, 21.798], [-8.853, 2.707, 21.754], [-11.938, 2.716, 21.754], [-2.598, 5.632, 23.204], [-5.728, 5.629, 23.206], [-8.848, 5.665, 23.174], [-11.938, 5.67, 23.174]]}, "structure_relaxed_in_r2scan": {"lattice_angstrom": [[0.0, 5.92, 0.0], [-12.462, 0.0, 0.0], [-2.107, 2.971, 42.306]], "species": ["Cd", "Cd", "Cd", "Cd", "Cd", "Cd", "Cd", "Cd", "Cd", "Cd", "Cd", "Cd", "In", "In", "As", "In", "As", "As", "As", "As", "As", "Ga", "Ga", "Ga", "As", "As", "As", "In", "In", "In", "Ga", "Ga", "Ga", "As", "As", "As", "As", "In", "As", "In", "As", "In", "Ga", "As", "Ga", "As", "Ga", "As", "As", "In", "As", "In", "As", "In", "Ga", "As", "Ga", "As", "Ga", "As", "As", "In", "As", "In", "As", "In", "Ga", "As", "Ga", "As", "Ga", "As", "As", "As", "As", "In", "In", "In", "Ga", "Ga", "Ga", "As", "As", "As", "As", "As", "As", "In", "In", "In", "Cd", "Cd", "Cd", "Cd", "Cd", "Cd", "Cd", "Cd", "Cd", "Cd", "Cd", "Cd", "Cd", "Cd", "Cd", "Cd", "Cd", "Cd", "Cd", "Cd", "Cd", "Cd", "Cd", "Cd", "Cd", "Cd", "Cd", "Cd", "Cd", "Cd", "Cd", "Cd", "Cd", "Cd", "Cd", "Cd"], "cartesian_positions_angstrom": [[-2.065, 5.231, -17.845], [-11.346, 5.304, -17.858], [-5.239, 5.306, -17.858], [-8.292, 5.445, -17.91], [-2.058, 2.364, -16.412], [-11.455, 2.443, -16.448], [-5.125, 2.45, -16.446], [-8.289, 2.515, -16.472], [-0.502, 5.986, -15.412], [-3.625, 5.992, -15.41], [-9.847, 0.171, -15.358], [-6.739, 6.092, -15.357], [-6.238, 2.868, -13.7], [-10.365, 2.866, -13.698], [-8.302, 4.629, -13.507], [-2.07, 2.832, -13.556], [-4.135, 4.474, -13.338], [-12.466, 4.473, -13.336], [-6.232, 1.362, -11.488], [-10.373, 1.361, -11.487], [-2.072, 1.296, -11.426], [-8.303, 5.904, -11.381], [-12.442, 5.878, -11.338], [-4.164, 5.878, -11.339], [-8.305, 4.557, -9.32], [-12.449, 4.544, -9.283], [-4.16, 4.544, -9.283], [-2.074, 2.961, -9.385], [-10.374, 2.956, -9.387], [-6.236, 2.956, -9.388], [-8.306, 5.924, -7.256], [-12.46, 5.93, -7.244], [-4.153, 5.931, -7.243], [-10.38, 1.368, -7.288], [-2.075, 1.372, -7.284], [-6.232, 1.369, -7.288], [-8.308, 4.557, -5.193], [-10.385, 2.96, -5.193], [-4.154, 4.557, -5.193], [-6.231, 2.96, -5.193], [-12.462, 4.557, -5.193], [-2.077, 2.96, -5.193], [-8.308, 0.0, -3.116], [-10.385, 1.363, -3.116], [-4.154, 0.0, -3.116], [-6.231, 1.363, -3.116], [-12.462, 0.0, -3.116], [-2.077, 1.363, -3.116], [-8.308, 4.557, -1.038], [-10.385, 2.96, -1.038], [-4.154, 4.557, -1.038], [-6.231, 2.96, -1.038], [-12.462, 4.557, -1.038], [-2.077, 2.96, -1.038], [-8.308, 0.0, 1.038], [-10.385, 1.363, 1.038], [-4.154, 0.0, 1.038], [-6.231, 1.363, 1.038], [-12.462, 0.0, 1.038], [-2.077, 1.363, 1.038], [-8.308, 4.557, 3.116], [-10.385, 2.96, 3.116], [-4.154, 4.557, 3.116], [-6.231, 2.96, 3.116], [-12.462, 4.557, 3.116], [-2.077, 2.96, 3.116], [-8.308, 0.0, 5.193], [-10.385, 1.363, 5.193], [-4.154, 0.0, 5.193], [-6.231, 1.363, 5.193], [-12.462, 0.0, 5.193], [-2.077, 1.363, 5.193], [-0.011, 4.526, 7.208], [-8.3, 4.526, 7.208], [-4.156, 4.544, 7.236], [-2.089, 2.942, 7.291], [-6.222, 2.942, 7.292], [-10.387, 2.945, 7.292], [-0.016, 5.872, 9.249], [-8.293, 5.87, 9.251], [-4.154, 5.896, 9.286], [-10.386, 1.283, 9.331], [-6.225, 1.349, 9.389], [-2.084, 1.351, 9.389], [-8.32, 4.461, 11.237], [0.008, 4.467, 11.239], [-4.155, 4.62, 11.402], [-10.39, 2.826, 11.449], [-6.215, 2.857, 11.589], [-2.095, 2.859, 11.592], [-2.581, 6.07, 13.238], [-5.705, 6.075, 13.243], [-8.816, 5.988, 13.297], [-11.924, 5.997, 13.289], [-4.148, 2.5, 14.328], [-0.986, 2.442, 14.312], [-7.31, 2.441, 14.315], [-10.375, 2.369, 14.288], [-4.142, 5.444, 15.772], [-7.201, 5.308, 15.728], [-1.083, 5.314, 15.725], [-10.377, 5.238, 15.715], [-11.942, 2.703, 16.83], [-2.599, 2.793, 16.86], [-5.707, 2.79, 16.861], [-8.827, 2.702, 16.832], [-11.942, 5.62, 18.261], [-2.589, 5.641, 18.313], [-5.705, 5.64, 18.313], [-8.816, 5.614, 18.26], [-1.061, 2.379, 19.345], [-4.158, 2.38, 19.33], [-7.257, 2.369, 19.346], [-10.393, 2.378, 19.358], [-1.021, 5.338, 20.789], [-4.152, 5.319, 20.775], [-7.285, 5.332, 20.789], [-10.385, 5.361, 20.803], [-2.601, 2.665, 21.884], [-5.729, 2.663, 21.883], [-8.838, 2.682, 21.827], [-11.952, 2.687, 21.828], [-2.605, 5.68, 23.312], [-5.715, 5.677, 23.312], [-8.832, 5.754, 23.277], [-11.947, 5.757, 23.277]]}}, {"contact_face": "(10-10)", "contact_strains_percent": [0.7, -5.0], "area_angstrom2": 98.4, "formula": "As52Cd55Ga24In26", "electron_barrier_eV": 0.2, "hole_barrier_eV": 0.32, "interface_energy_J_per_m2": 0.49, "rough_electron_barriers_at_the_semiconductors_upper_and_lower_faces_from_the_field_in_its_middle_eV": [0.26, 0.14], "k_mesh": [4, 2, 1], "largest_force_eV_per_angstrom": 0.03, "relaxation_settled": true, "thickest_mixed_layer_angstrom": 0.3, "contact_atoms": 55, "contact_atoms_over_3.6_angstrom_from_the_semiconductors": 35, "structure_from_the_learned_potential": {"lattice_angstrom": [[-8.308, 0.0, 0.0], [-4.154, -11.84, 0.0], [1.903, -2.012, 39.487]], "species": ["Cd", "Cd", "Cd", "Cd", "Cd", "Cd", "Cd", "Cd", "Cd", "Cd", "Cd", "Cd", "Cd", "Cd", "As", "In", "As", "In", "In", "As", "As", "Cd", "Ga", "Ga", "As", "As", "As", "Ga", "As", "Ga", "As", "As", "As", "As", "In", "In", "In", "In", "Ga", "Ga", "Ga", "Ga", "As", "As", "As", "As", "As", "In", "As", "In", "As", "In", "As", "In", "Ga", "As", "Ga", "As", "Ga", "As", "Ga", "As", "As", "In", "As", "In", "As", "In", "As", "In", "Ga", "As", "Ga", "As", "Ga", "As", "Ga", "As", "As", "In", "As", "In", "As", "In", "As", "In", "Ga", "As", "Ga", "As", "Ga", "As", "Ga", "As", "As", "As", "As", "As", "In", "In", "In", "In", "Ga", "Ga", "Ga", "Ga", "As", "As", "As", "As", "As", "As", "As", "In", "As", "In", "Cd", "In", "Cd", "Cd", "Cd", "Cd", "Cd", "Cd", "Cd", "Cd", "Cd", "Cd", "Cd", "Cd", "Cd", "Cd", "Cd", "Cd", "Cd", "Cd", "Cd", "Cd", "Cd", "Cd", "Cd", "Cd", "Cd", "Cd", "Cd", "Cd", "Cd", "Cd", "Cd", "Cd", "Cd", "Cd", "Cd", "Cd", "Cd", "Cd", "Cd"], "cartesian_positions_angstrom": [[-2.072, -6.928, -17.508], [-6.172, -1.356, -17.226], [-3.933, -3.535, -16.825], [-6.228, -9.696, -16.67], [-7.686, -6.952, -16.329], [-0.5, -0.342, -16.137], [-1.051, -3.404, -16.362], [-8.994, -9.561, -16.44], [-3.506, -9.371, -16.347], [-6.623, -4.27, -16.192], [-4.774, -6.578, -16.237], [-3.428, -0.515, -15.969], [-10.384, -11.625, -14.787], [-10.382, -5.65, -14.872], [-4.058, -7.171, -13.565], [-6.25, -3.121, -13.652], [-4.202, -1.381, -13.477], [-2.034, -2.936, -13.574], [-10.361, -8.92, -13.496], [-8.413, -7.156, -13.544], [-8.228, -1.305, -13.46], [-6.246, -8.63, -13.386], [-4.133, -5.915, -11.402], [-4.114, -0.015, -11.394], [-6.228, -4.586, -11.472], [-6.222, -10.469, -11.548], [-2.072, -4.515, -11.428], [-8.326, -5.924, -11.392], [-10.376, -10.522, -11.409], [-8.328, -0.012, -11.367], [-4.158, -7.295, -9.35], [-4.153, -1.362, -9.326], [-8.296, -7.29, -9.335], [-8.306, -1.362, -9.31], [-6.231, -2.963, -9.39], [-6.232, -8.914, -9.415], [-10.378, -8.868, -9.347], [-2.077, -2.944, -9.326], [-4.158, -5.926, -7.272], [-4.151, 0.01, -7.258], [-8.309, 0.011, -7.252], [-8.298, -5.92, -7.265], [-6.224, -4.549, -7.288], [-10.384, -10.473, -7.271], [-6.23, -10.465, -7.291], [-2.076, -4.567, -7.27], [-8.308, -7.283, -5.193], [-10.385, -8.88, -5.193], [-4.154, -7.283, -5.193], [-6.231, -8.88, -5.193], [-4.154, -1.363, -5.193], [-6.231, -2.96, -5.193], [-8.308, -1.363, -5.193], [-2.077, -2.96, -5.193], [-8.308, -5.92, -3.116], [-10.385, -10.478, -3.116], [-4.154, -5.92, -3.116], [-6.231, -10.478, -3.116], [-4.154, 0.0, -3.116], [-6.231, -4.557, -3.116], [-8.308, 0.0, -3.116], [-2.077, -4.557, -3.116], [-8.308, -7.283, -1.038], [-10.385, -8.88, -1.038], [-4.154, -7.283, -1.038], [-6.231, -8.88, -1.038], [-4.154, -1.363, -1.038], [-6.231, -2.96, -1.038], [-8.308, -1.363, -1.038], [-2.077, -2.96, -1.038], [-8.308, -5.92, 1.038], [-10.385, -10.478, 1.038], [-4.154, -5.92, 1.038], [-6.231, -10.478, 1.038], [-4.154, 0.0, 1.038], [-6.231, -4.557, 1.038], [-8.308, 0.0, 1.038], [-2.077, -4.557, 1.038], [-8.308, -7.283, 3.116], [-10.385, -8.88, 3.116], [-4.154, -7.283, 3.116], [-6.231, -8.88, 3.116], [-4.154, -1.363, 3.116], [-6.231, -2.96, 3.116], [-8.308, -1.363, 3.116], [-2.077, -2.96, 3.116], [-8.308, -5.92, 5.193], [-10.385, -10.478, 5.193], [-4.154, -5.92, 5.193], [-6.231, -10.478, 5.193], [-4.154, 0.0, 5.193], [-6.231, -4.557, 5.193], [-8.308, 0.0, 5.193], [-2.077, -4.557, 5.193], [-4.167, -1.396, 7.218], [-4.15, -7.294, 7.218], [-8.317, -1.383, 7.267], [-8.311, -7.282, 7.266], [-10.386, -8.886, 7.283], [-6.229, -8.876, 7.278], [-2.084, -2.983, 7.31], [-6.248, -2.992, 7.312], [-4.112, -0.034, 9.248], [-4.191, -5.94, 9.258], [-8.326, -0.07, 9.358], [-8.316, -5.899, 9.312], [-10.393, -10.519, 9.379], [-6.223, -10.487, 9.36], [-2.104, -4.563, 9.431], [-6.238, -4.548, 9.439], [-4.255, -7.298, 11.307], [-4.023, -1.277, 11.364], [-8.318, -7.262, 11.379], [-10.422, -8.802, 11.469], [-8.326, -1.309, 11.551], [-6.283, -8.952, 11.525], [-6.193, -2.994, 11.545], [-2.045, -3.179, 11.717], [-5.984, 0.258, 12.338], [-2.166, 0.131, 12.815], [-5.011, -5.425, 12.977], [-8.732, -6.27, 13.797], [-4.621, -9.895, 14.567], [-2.538, -4.327, 14.302], [-5.308, -2.972, 14.374], [-7.573, -0.834, 14.474], [-10.144, -9.493, 14.452], [-7.353, -9.161, 14.425], [-8.108, -3.748, 15.226], [-3.437, -7.088, 14.927], [-4.451, -0.135, 15.06], [-1.958, -1.552, 15.292], [-6.312, -6.315, 15.446], [-6.023, -9.417, 17.16], [-3.855, -3.46, 16.935], [-8.246, 0.28, 17.235], [-8.492, -7.909, 16.966], [-10.191, -5.597, 17.124], [-6.349, -1.929, 17.068], [-2.894, -0.507, 17.883], [-4.821, -6.381, 17.914], [-9.23, -2.708, 18.058], [-9.438, -10.771, 17.619], [-11.351, -8.625, 17.538], [-7.363, -4.987, 18.005], [-5.376, -10.663, 20.047], [-2.95, -4.64, 19.792], [-7.398, -0.963, 20.052], [-6.949, -8.29, 19.643], [-9.373, -6.839, 20.0], [-5.178, -2.748, 19.558], [-2.15, -1.706, 20.684], [-4.067, -7.647, 20.577], [-8.344, -3.747, 20.85], [-4.373, 0.114, 20.352], [-10.747, -9.922, 20.255], [-5.983, -5.489, 20.624]]}, "structure_relaxed_in_r2scan": {"lattice_angstrom": [[-8.308, 0.0, 0.0], [-4.154, -11.84, 0.0], [1.889, -2.161, 39.618]], "species": ["Cd", "Cd", "Cd", "Cd", "Cd", "Cd", "Cd", "Cd", "Cd", "Cd", "Cd", "Cd", "Cd", "Cd", "As", "In", "As", "In", "In", "As", "As", "Cd", "Ga", "Ga", "As", "As", "As", "Ga", "As", "Ga", "As", "As", "As", "As", "In", "In", "In", "In", "Ga", "Ga", "Ga", "Ga", "As", "As", "As", "As", "As", "In", "As", "In", "As", "In", "As", "In", "Ga", "As", "Ga", "As", "Ga", "As", "Ga", "As", "As", "In", "As", "In", "As", "In", "As", "In", "Ga", "As", "Ga", "As", "Ga", "As", "Ga", "As", "As", "In", "As", "In", "As", "In", "As", "In", "Ga", "As", "Ga", "As", "Ga", "As", "Ga", "As", "As", "As", "As", "As", "In", "In", "In", "In", "Ga", "Ga", "Ga", "Ga", "As", "As", "As", "As", "As", "As", "As", "In", "As", "In", "Cd", "In", "Cd", "Cd", "Cd", "Cd", "Cd", "Cd", "Cd", "Cd", "Cd", "Cd", "Cd", "Cd", "Cd", "Cd", "Cd", "Cd", "Cd", "Cd", "Cd", "Cd", "Cd", "Cd", "Cd", "Cd", "Cd", "Cd", "Cd", "Cd", "Cd", "Cd", "Cd", "Cd", "Cd", "Cd", "Cd", "Cd", "Cd", "Cd", "Cd"], "cartesian_positions_angstrom": [[-2.023, -6.988, -17.542], [-6.166, -1.339, -17.254], [-3.919, -3.466, -16.802], [-6.244, -9.702, -16.437], [-7.628, -7.02, -16.306], [-0.516, -0.284, -16.042], [-0.977, -3.264, -16.312], [-9.008, -9.651, -16.578], [-3.516, -9.316, -16.457], [-6.622, -4.3, -16.225], [-4.702, -6.493, -16.248], [-3.446, -0.516, -16.006], [-10.347, -11.616, -14.821], [-10.315, -5.636, -14.981], [-4.038, -7.167, -13.565], [-6.294, -3.123, -13.679], [-4.21, -1.408, -13.472], [-2.054, -2.979, -13.528], [-10.374, -8.948, -13.512], [-8.446, -7.157, -13.534], [-8.271, -1.305, -13.455], [-6.24, -8.589, -13.347], [-4.13, -5.924, -11.409], [-4.132, -0.034, -11.4], [-6.241, -4.599, -11.487], [-6.246, -10.474, -11.545], [-2.077, -4.528, -11.382], [-8.34, -5.935, -11.385], [-10.386, -10.518, -11.397], [-8.34, 0.003, -11.365], [-4.174, -7.294, -9.346], [-4.169, -1.362, -9.319], [-8.298, -7.293, -9.324], [-8.306, -1.363, -9.312], [-6.236, -2.974, -9.41], [-6.24, -8.922, -9.414], [-10.388, -8.859, -9.346], [-2.085, -2.93, -9.31], [-4.165, -5.924, -7.269], [-4.158, 0.008, -7.256], [-8.309, 0.008, -7.253], [-8.3, -5.918, -7.261], [-6.232, -4.544, -7.294], [-10.388, -10.472, -7.274], [-6.233, -10.471, -7.288], [-2.08, -4.569, -7.267], [-8.308, -7.283, -5.193], [-10.385, -8.88, -5.193], [-4.154, -7.283, -5.193], [-6.231, -8.88, -5.193], [-4.154, -1.363, -5.193], [-6.231, -2.96, -5.193], [-8.308, -1.363, -5.193], [-2.077, -2.96, -5.193], [-8.308, -5.92, -3.116], [-10.385, -10.478, -3.116], [-4.154, -5.92, -3.116], [-6.231, -10.478, -3.116], [-4.154, 0.0, -3.116], [-6.231, -4.557, -3.116], [-8.308, 0.0, -3.116], [-2.077, -4.557, -3.116], [-8.308, -7.283, -1.038], [-10.385, -8.88, -1.038], [-4.154, -7.283, -1.038], [-6.231, -8.88, -1.038], [-4.154, -1.363, -1.038], [-6.231, -2.96, -1.038], [-8.308, -1.363, -1.038], [-2.077, -2.96, -1.038], [-8.308, -5.92, 1.038], [-10.385, -10.478, 1.038], [-4.154, -5.92, 1.038], [-6.231, -10.478, 1.038], [-4.154, 0.0, 1.038], [-6.231, -4.557, 1.038], [-8.308, 0.0, 1.038], [-2.077, -4.557, 1.038], [-8.308, -7.283, 3.116], [-10.385, -8.88, 3.116], [-4.154, -7.283, 3.116], [-6.231, -8.88, 3.116], [-4.154, -1.363, 3.116], [-6.231, -2.96, 3.116], [-8.308, -1.363, 3.116], [-2.077, -2.96, 3.116], [-8.308, -5.92, 5.193], [-10.385, -10.478, 5.193], [-4.154, -5.92, 5.193], [-6.231, -10.478, 5.193], [-4.154, 0.0, 5.193], [-6.231, -4.557, 5.193], [-8.308, 0.0, 5.193], [-2.077, -4.557, 5.193], [-4.17, -1.392, 7.218], [-4.151, -7.284, 7.216], [-8.326, -1.38, 7.248], [-8.313, -7.265, 7.267], [-10.382, -8.868, 7.265], [-6.234, -8.855, 7.264], [-2.088, -2.983, 7.31], [-6.255, -2.98, 7.303], [-4.135, -0.008, 9.244], [-4.211, -5.934, 9.264], [-8.336, -0.055, 9.334], [-8.331, -5.885, 9.333], [-10.411, -10.498, 9.33], [-6.233, -10.474, 9.322], [-2.124, -4.551, 9.432], [-6.251, -4.536, 9.416], [-4.3, -7.311, 11.285], [-4.041, -1.207, 11.377], [-8.344, -7.245, 11.398], [-10.442, -8.804, 11.422], [-8.336, -1.264, 11.516], [-6.334, -8.962, 11.503], [-6.174, -2.959, 11.517], [-2.073, -3.115, 11.704], [-6.066, 0.259, 12.396], [-2.15, 0.192, 12.859], [-5.041, -5.397, 12.959], [-8.851, -6.458, 13.933], [-4.584, -9.986, 14.795], [-2.557, -4.348, 14.276], [-5.276, -2.908, 14.38], [-7.557, -0.876, 14.599], [-10.108, -9.438, 14.358], [-7.281, -9.071, 14.51], [-8.088, -3.808, 15.188], [-3.49, -7.121, 14.824], [-4.422, -0.034, 15.037], [-2.007, -1.601, 15.238], [-6.33, -6.341, 15.444], [-6.069, -9.522, 17.308], [-3.875, -3.562, 16.99], [-8.237, 0.238, 17.358], [-8.419, -7.886, 17.198], [-10.189, -5.653, 17.207], [-6.219, -1.831, 17.176], [-2.912, -0.583, 17.882], [-4.838, -6.472, 17.935], [-9.228, -2.768, 17.939], [-9.385, -10.734, 17.625], [-11.33, -8.638, 17.472], [-7.219, -4.856, 17.996], [-5.273, -10.678, 20.17], [-2.956, -4.727, 19.907], [-7.362, -0.979, 20.161], [-6.917, -8.35, 19.792], [-9.359, -6.893, 20.128], [-5.167, -2.81, 19.655], [-2.106, -1.784, 20.611], [-4.058, -7.7, 20.638], [-8.358, -3.819, 20.926], [-4.351, 0.053, 20.362], [-10.633, -9.878, 20.21], [-6.011, -5.537, 20.7]]}}, {"contact_face": "(10-10)", "contact_strains_percent": [2.5, -6.6], "area_angstrom2": 49.2, "formula": "As26Cd28Ga12In14", "electron_barrier_eV": 0.08, "hole_barrier_eV": 0.44, "interface_energy_J_per_m2": 0.48, "k_mesh": [4, 4, 1], "largest_force_eV_per_angstrom": 0.108, "relaxation_settled": true, "thickest_mixed_layer_angstrom": 0.0, "contact_atoms": 28, "contact_atoms_over_3.6_angstrom_from_the_semiconductors": 18, "structure_from_the_learned_potential": {"lattice_angstrom": [[0.0, 5.92, 0.0], [-8.308, 0.0, 0.0], [4.106, 2.985, 40.104]], "species": ["Cd", "Cd", "Cd", "Cd", "Cd", "Cd", "Cd", "Cd", "In", "In", "As", "As", "As", "As", "Ga", "Ga", "As", "As", "In", "In", "Ga", "Ga", "As", "As", "As", "In", "As", "In", "Ga", "As", "Ga", "As", "As", "In", "As", "In", "Ga", "As", "Ga", "As", "As", "In", "As", "In", "Ga", "As", "Ga", "As", "As", "As", "In", "In", "Ga", "Ga", "As", "As", "As", "As", "In", "In", "Cd", "Cd", "Cd", "Cd", "Cd", "Cd", "Cd", "Cd", "Cd", "Cd", "Cd", "Cd", "Cd", "Cd", "Cd", "Cd", "Cd", "Cd", "Cd", "Cd"], "cartesian_positions_angstrom": [[-2.715, 4.872, -17.621], [-5.517, 4.912, -17.625], [0.038, 5.01, -17.062], [-4.1, 1.61, -16.713], [-6.852, 2.339, -16.608], [-1.35, 2.335, -16.596], [-2.094, 5.899, -14.935], [-6.181, 5.899, -14.932], [-2.05, 2.804, -13.702], [-6.231, 2.8, -13.71], [0.012, 4.639, -13.522], [-4.141, 4.591, -13.537], [-2.072, 1.351, -11.466], [-6.219, 1.353, -11.469], [0.008, 5.89, -11.386], [-4.148, 5.872, -11.402], [-8.305, 4.552, -9.325], [-4.149, 4.556, -9.327], [-2.075, 2.961, -9.369], [-6.225, 2.962, -9.371], [-8.306, 5.924, -7.256], [-4.151, 5.927, -7.257], [-6.228, 1.366, -7.284], [-2.073, 1.365, -7.281], [-4.154, 4.557, -5.193], [-6.231, 2.96, -5.193], [-8.308, 4.557, -5.193], [-2.077, 2.96, -5.193], [-4.154, 0.0, -3.116], [-6.231, 1.363, -3.116], [-8.308, 0.0, -3.116], [-2.077, 1.363, -3.116], [-4.154, 4.557, -1.038], [-6.231, 2.96, -1.038], [-8.308, 4.557, -1.038], [-2.077, 2.96, -1.038], [-4.154, 0.0, 1.038], [-6.231, 1.363, 1.038], [-8.308, 0.0, 1.038], [-2.077, 1.363, 1.038], [-4.154, 4.557, 3.116], [-6.231, 2.96, 3.116], [-8.308, 4.557, 3.116], [-2.077, 2.96, 3.116], [-4.154, 0.0, 5.193], [-6.231, 1.363, 5.193], [-8.308, 0.0, 5.193], [-2.077, 1.363, 5.193], [-4.159, 4.543, 7.25], [-0.004, 4.548, 7.252], [-2.08, 2.953, 7.284], [-6.238, 2.953, 7.285], [-4.159, 5.887, 9.306], [-0.005, 5.862, 9.33], [-2.077, 1.344, 9.385], [-6.241, 1.344, 9.386], [-4.161, 4.634, 11.436], [-0.006, 4.583, 11.462], [-2.097, 2.798, 11.615], [-6.225, 2.799, 11.616], [-6.263, 5.889, 12.848], [-2.061, 5.89, 12.846], [-2.74, 2.336, 14.508], [-5.546, 2.328, 14.506], [0.011, 1.601, 14.618], [-4.153, 5.015, 15.014], [-1.394, 4.898, 15.534], [-6.909, 4.866, 15.532], [-6.88, 2.163, 17.218], [-1.409, 2.192, 17.209], [-4.143, 1.405, 17.086], [0.008, 5.302, 18.148], [-2.771, 4.771, 18.186], [-5.521, 4.758, 18.176], [0.003, 2.348, 19.864], [-2.774, 1.816, 19.825], [-5.525, 1.816, 19.844], [-1.415, 5.181, 20.803], [-4.145, 4.348, 20.942], [-6.878, 5.158, 20.794]]}, "structure_relaxed_in_r2scan": {"lattice_angstrom": [[0.0, 5.92, 0.0], [-8.308, 0.0, 0.0], [4.085, 2.825, 40.089]], "species": ["Cd", "Cd", "Cd", "Cd", "Cd", "Cd", "Cd", "Cd", "In", "In", "As", "As", "As", "As", "Ga", "Ga", "As", "As", "In", "In", "Ga", "Ga", "As", "As", "As", "In", "As", "In", "Ga", "As", "Ga", "As", "As", "In", "As", "In", "Ga", "As", "Ga", "As", "As", "In", "As", "In", "Ga", "As", "Ga", "As", "As", "As", "In", "In", "Ga", "Ga", "As", "As", "As", "As", "In", "In", "Cd", "Cd", "Cd", "Cd", "Cd", "Cd", "Cd", "Cd", "Cd", "Cd", "Cd", "Cd", "Cd", "Cd", "Cd", "Cd", "Cd", "Cd", "Cd", "Cd"], "cartesian_positions_angstrom": [[-2.697, 4.763, -17.649], [-5.541, 4.786, -17.651], [0.034, 5.148, -17.08], [-4.105, 1.38, -17.015], [-6.855, 2.326, -16.592], [-1.352, 2.328, -16.59], [-2.213, 5.923, -14.972], [-6.064, 5.922, -14.972], [-2.007, 2.824, -13.691], [-6.284, 2.827, -13.689], [0.004, 4.679, -13.544], [-4.146, 4.56, -13.486], [-2.075, 1.357, -11.457], [-6.228, 1.356, -11.458], [0.002, 5.883, -11.394], [-4.15, 5.877, -11.393], [-8.306, 4.551, -9.319], [-4.152, 4.562, -9.308], [-2.08, 2.966, -9.375], [-6.223, 2.965, -9.376], [-8.307, 5.926, -7.257], [-4.153, 5.932, -7.251], [-6.23, 1.371, -7.283], [-2.076, 1.371, -7.283], [-4.154, 4.557, -5.193], [-6.231, 2.96, -5.193], [-8.308, 4.557, -5.193], [-2.077, 2.96, -5.193], [-4.154, 0.0, -3.116], [-6.231, 1.363, -3.116], [-8.308, 0.0, -3.116], [-2.077, 1.363, -3.116], [-4.154, 4.557, -1.038], [-6.231, 2.96, -1.038], [-8.308, 4.557, -1.038], [-2.077, 2.96, -1.038], [-4.154, 0.0, 1.038], [-6.231, 1.363, 1.038], [-8.308, 0.0, 1.038], [-2.077, 1.363, 1.038], [-4.154, 4.557, 3.116], [-6.231, 2.96, 3.116], [-8.308, 4.557, 3.116], [-2.077, 2.96, 3.116], [-4.154, 0.0, 5.193], [-6.231, 1.363, 5.193], [-8.308, 0.0, 5.193], [-2.077, 1.363, 5.193], [-4.153, 4.536, 7.243], [0.001, 4.542, 7.235], [-2.073, 2.947, 7.291], [-6.234, 2.947, 7.292], [-4.151, 5.866, 9.318], [0.004, 5.862, 9.315], [-2.074, 1.338, 9.375], [-6.228, 1.338, 9.377], [-4.148, 4.658, 11.464], [0.006, 4.538, 11.402], [-2.132, 2.801, 11.608], [-6.165, 2.798, 11.613], [-6.374, 5.885, 12.892], [-1.921, 5.892, 12.887], [-2.742, 2.286, 14.508], [-5.549, 2.277, 14.506], [0.008, 1.315, 14.921], [-4.155, 5.072, 15.01], [-1.42, 4.722, 15.57], [-6.889, 4.703, 15.566], [-6.859, 2.301, 17.295], [-1.443, 2.306, 17.286], [-4.154, 1.387, 17.143], [-0.002, 5.527, 18.075], [-2.77, 4.845, 18.153], [-5.54, 4.857, 18.155], [-0.01, 2.541, 19.936], [-2.777, 1.861, 19.837], [-5.551, 1.852, 19.869], [-1.456, 5.23, 20.717], [-4.158, 4.298, 20.856], [-6.869, 5.2, 20.715]]}}], "notes_on_the_results": {"notes": ["at electron barriers under 0.17 eV the Fermi level is inside r²SCAN's own conduction band, whose electrons may hold the barrier up", "the search could add or remove atoms at the chemical potentials given, as if from a reservoir, and the interface energy includes what that gained; had the two crystals been their only source, with pure elements left over or the alloy's proportions shifted, the same cells would give 0.49 J/m², or less if those elements reacted in turn", "the calculated gap is 0.2 to 0.4 eV narrower than the measured one"]}, "run_times": ["structure search with the learned potential PET-MAD, 3 runs (80 to 157 atoms): 506 to 822 s each on 16 vCPUs (AMD EPYC).", "r²SCAN relaxation in our DFT code, 3 runs (80 to 157 atoms): 106 to 449 s each on 16 vCPUs (AMD EPYC).", "r²SCAN single point in our DFT code (126 atoms): 986 s on 16 vCPUs (AMD EPYC).", "r²SCAN single point in our DFT code (157 atoms): 134 s on 60 vCPUs (AMD EPYC).", "r²SCAN single point in our DFT code (80 atoms): 93 s on 16 vCPUs (AMD EPYC)."]}